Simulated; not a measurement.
{"formula": "C14H18F6N2O2", "space_group": "P-1", "property": "spin–orbit splittings at the band edges", "method": {"name": "r²SCAN with spin–orbit coupling", "program": "dft", "known_error": "In our tests on 11 semiconductors with no atom heavier than tellurium, r²SCAN's split-off energies were typically 5% under the measured ones (in Carrier and Wei, arXiv:cond-mat/0403409), while its gaps are usually too narrow, and its spin splittings have had only one test against measurement (Sakano et al., arXiv:1205.3005)."}, "notes": ["The bands, and so the gap, were made self-consistent with spin–orbit coupling, with no atom moved.", "The crystal has an inversion, which with time reversal keeps every level twofold, so no band's spins are split.", "Coordinates of k are in the reciprocal axes of the conventional cell.", "The remaining notes are on the crystal's structure and ground state.", "In a crystal of molecules, the gap in r²SCAN+rVV10 was typically 35 to 45% narrower than by G₀W₀ in our tests."], "structure": {"cell": {"a": 6.483, "b": 6.689, "c": 9.236, "alpha": 100.49, "beta": 108.74, "gamma": 102.16}, "sites": [["C", "2i", 0.025, 0.5002, 0.0872], ["C", "2i", 0.1012, 0.9277, 0.6768], ["C", "2i", 0.1492, 0.5737, 0.7112], ["C", "2i", 0.1644, 0.3478, 0.1355], ["C", "2i", 0.199, 0.334, 0.3041], ["C", "2i", 0.1945, 0.5543, 0.8797], ["C", "2i", 0.3434, 0.9914, 0.6737], ["H", "2i", 0.0455, 0.4205, 0.6268], ["H", "2i", 0.0781, 0.1886, 0.0531], ["H", "2i", 0.1255, 0.6614, 0.162], ["H", "2i", 0.287, 0.2178, 0.3356], ["H", "2i", 0.2786, 0.4299, 0.894], ["H", "2i", 0.2953, 0.4894, 0.3888], ["H", "2i", 0.3117, 0.7036, 0.9643], ["H", "2i", 0.3067, 0.618, 0.691], ["H", "2i", 0.3315, 0.3993, 0.1284], ["O", "2i", -0.0008, 0.0624, 0.6755], ["N", "2i", 0.0212, 0.7276, 0.6804], ["F", "2i", 0.3675, 0.8628, 0.5546], ["F", "2i", 0.3951, 0.1887, 0.6595], ["F", "2i", 0.5013, 0.9882, 0.8109]], "relaxed_in": "r²SCAN+rVV10", "starting_structure": "a measured one from the Crystallography Open Database"}, "values": {"r²SCAN_gap_without_the_coupling_eV": 4.59, "r²SCAN_gap_with_the_coupling_eV": 4.59, "valence_top_at": "zone-boundary point k = (0.5, 0, 0)", "conduction_bottom_at": "near k = (0.25, −0.5, 0.08)", "valence_spin_splitting_meV": 0, "valence_spin_splitting_coefficient_α_eV_Å": 0, "conduction_spin_splitting_meV": 0, "conduction_spin_splitting_coefficient_α_eV_Å": 0}, "ground_state": {"method": "r²SCAN+rVV10", "program": "dft", "energy_above_hull_meV_per_atom": 253, "magnetic_order": "none"}, "notes_on_the_results": {"notes": ["Without the coupling, neither edge is a threefold level that lies clear of the other bands, so no split-off energy is given.", "The remaining notes are on the crystal's structure and ground state.", "Its volume ends 5% smaller than in the measured structure from which it began. The calculation leaves out thermal and zero-point expansion."]}, "run_times": {"this_property": ["r²SCAN single point, 2 runs (42 atoms): 8 s (36 k-points) and 14 s (120 k-points) on 16 vCPUs (AMD EPYC).", "r²SCAN single point with band energies, 2 runs (42 atoms, 36 k-points): 14 s (bands at 59 k-points) and 19 s (bands at 117 k-points) on 16 vCPUs (AMD EPYC).", "r²SCAN+SOC single point with band energies (42 atoms, 36 k-points, with a search for the band edges over many further k-points): 15 s on 16 vCPUs (AMD EPYC).", "Together these used 19 vCPU-minutes."]}}